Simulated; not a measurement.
{"formula": "Ba4CaS5", "space_group": "R-3m", "property": "surface energy and band edges", "of": {"face": "(1 0 -1 4)", "termination": "half a plane of CaS, with Ba at 0.72 Å beneath it as cut"}, "method": {"name": "r²SCAN+rVV10 on a slab, with HSE06 for the band edges that are marked so", "program": "dft", "known_error": "In our tests on ten faces, ionisation energies were on average 0.4 eV off in HSE06 and 0.8 in r²SCAN, and up to 1.1 and 1.7 too low (MgO), and seven faces' affinities 0.3 and 0.4 eV off on average, and up to 0.9 and 1.2; the surface energy is untested."}, "notes": ["The band edges are the crystal's own, and leave out the face's states in the gap.", "The cut leaves half of one plane on each side, and a face that ends in a whole plane can have very different values.", "The cut breaks 10.8 Ba–S (3.17 Å) and 3.6 Ca–S (2.96 Å) bonds per nm², for the two new faces together.", "The slab is bare and stoichiometric. A learned potential (PET-OMat) chose its cut and starting positions, from which r²SCAN+rVV10 relaxed it, with its middle held. A reconstruction may have been missed.", "The remaining notes are on the crystal's structure and ground state.", "The gap in r²SCAN+rVV10 is typically 20 to 30% too narrow, by our tests."], "values": {"surface_energy_J_per_m2": 0.77, "ionisation_energy_eV": 4.62, "electron_affinity_eV": 2.21, "ionisation_energy_hse06_eV": 4.97, "electron_affinity_hse06_eV": 1.94, "gap_at_face_eV": 2.04, "filled_surface_states_above_valence_top_eV": 0.37, "tensile_surface_stress_averaged_over_directions_N_per_m": -0.2, "outer_atoms_move_out_from_slab_middle_A": {"S": -0.01, "Ca": -0.65}}, "structure": {"cell": {"a": 4.413, "c": 54.338}, "sites": [["Ba", "6c", 0, 0, 0.2014], ["Ba", "6c", 0, 0, 0.3959], ["Ca", "3a", 0, 0, 0], ["S", "3b", 0, 0, 0.5], ["S", "6c", 0, 0, 0.0973], ["S", "6c", 0, 0, 0.3054]], "relaxed_in": "r²SCAN+rVV10", "starting_structure": "a calculated one from the Alexandria database", "slab": {"atoms": 100, "thickness_A": 18.4, "surface_cell": {"a": 8.83, "b": 18.82, "gamma": 90.0}}}, "ground_state": {"method": "r²SCAN+rVV10", "program": "dft", "energy_above_hull_meV_per_atom": 33, "magnetic_order": "none"}, "notes_on_the_results": {"notes": ["Another cut of this face gives 0.74 J/m²."]}, "run_times": {"this_property": ["The learned potential PET-OMat, first guess at the structure, which DFT may not use (10 atoms): 8 s on 4 vCPUs (Intel Xeon).", "The learned potential PET-OMat, screening and relaxations of candidate slabs, 3 runs (at most 128 atoms): from 35 s (1 face) to 3.5 min (14 faces) on 16 vCPUs (Intel Xeon), summing to 5.2 min.", "r²SCAN+rVV10 relaxation in a fixed cell, 10 runs (cell with vacuum): from 19 s (30 atoms, 4 k-points, 5 steps) to 75 s (100 atoms, 2 k-points, 5 steps) on 16 vCPUs, summing to 6.9 min.", "r²SCAN+rVV10 single point, 15 runs: from 10 s (20 atoms, 42 k-points) to 92 s (100 atoms, 6 k-points, cell with vacuum) on 16 vCPUs, summing to 7.7 min.", "r²SCAN+rVV10 single point, 4 runs: from 13 s (10 atoms, 40 k-points) to 43 s (30 atoms, 3 k-points, cell with vacuum) on 4 vCPUs (Intel Xeon), summing to 95 s.", "r²SCAN+rVV10 single point with band energies, 5 runs (cell with vacuum): from 89 s (60 atoms, 5 k-points, bands at 15 k-points) to 3.8 min (100 atoms, 6 k-points, bands at 11 k-points) on 16 vCPUs, summing to 12 min.", "r²SCAN+rVV10 single point with band energies (10 atoms, 25 k-points, bands at 1 k-point): 8 s on 4 vCPUs (Intel Xeon).", "HSE06 single point with band energies (10 atoms, 25 k-points, bands at 1 k-point): 10 s on 16 vCPUs (AMD EPYC).", "HSE06 single point, 5 runs (cell with vacuum): from 41 s (30 atoms, 3 k-points) to 2.2 min (60 atoms, 2 k-points) on 16 vCPUs, summing to 6.8 min.", "Together these used 11 vCPU-hours.", "These runs were for 5 cuts of its faces together."]}}